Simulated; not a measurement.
{"formula": "Cu2V2O7", "space_group": "P-1", "property": "magnetic ordering temperature, exchange couplings and magnons", "method": {"name": "r²SCAN fit to collinear orders' energies, with a classical Monte Carlo", "program": "The DFT code and UppASD 6.0.2", "known_error": "On insulators in our tests, it came within a quarter of the measured ordering temperature for 8 of 17, and was mostly too high."}, "notes": ["The couplings are from the energies of collinear orders, with the relaxed crystal held. 26 runs were made, in cells of up to 44 atoms. The k-meshes have 20 to 40 points.", "The Curie–Weiss temperature is much rougher than an ordering temperature, and can have the wrong sign where couplings compete.", "With the same couplings, quantum spins S would have mean-field and Curie–Weiss temperatures (S + 1)/S times as large as these classical ones.", "An element's sites are numbered as they come in the structure.", "The remaining notes are on the crystal's structure and ground state.", "A real form can lie above another if it is made at high pressure or temperature. DFT can also misrank two forms, as r²SCAN puts rutile above anatase, and hcp Co above bcc.", "r²SCAN can choose the wrong magnetic order, or give one to a crystal that really has none."], "caution": "Some of these results are doubtful; see the notes after them.", "values": {"neel_temperature_K": null}, "structure": {"cell": {"a": 5.049, "b": 5.82, "c": 9.4, "alpha": 99.45, "beta": 97.52, "gamma": 97.27}, "sites": [["Cu", "2i", 0.2181, 0.3506, 0.4956], ["Cu", "2i", 0.2319, 0.3517, 0.9882], ["V", "2i", 0.2118, 0.7631, 0.802], ["V", "2i", 0.3345, 0.8316, 0.2818], ["O", "2i", 0.0558, 0.1891, 0.1187], ["O", "2i", 0.0846, 0.6787, 0.1498], ["O", "2i", 0.1142, 0.6201, 0.6221], ["O", "2i", 0.2287, 0.0444, 0.3914], ["O", "2i", 0.3991, 0.0435, 0.8086], ["O", "2i", 0.4102, 0.5989, 0.8964], ["O", "2i", 0.4533, 0.6351, 0.38]], "relaxed_in": "r²SCAN", "starting_structure": "a measured one from the Crystallography Open Database"}, "ground_state": {"method": "r²SCAN", "program": "dft", "energy_above_hull_meV_per_atom": 6, "magnetic_order": "antiferromagnetic"}, "notes_on_the_results": {"notes": ["The fit is too poor for any of the figures below to be given as a value. Such a misfit comes from couplings of more than two spins, from orbitals that are filled differently in different orders, or from longer couplings than could be fitted.", "They are fitted to E = −Σ J e·e over pairs of unit vectors, so a positive J favours parallel spins. There are 7 couplings, out to 4.6 Å, which take in those of longer bonds. Of the couplings, 4 are too small to tell from none, and taken as none. The fit misses the energies by 0.77 meV per spin, where those energies span 12 meV per spin. The spins are Cu1 1.0 and Cu2 1.0 μB, by the orders' net moments.", "The chief couplings in meV, each with the first atom's number of such neighbours and how their spins lie: Cu1–Cu1 −4.5 (1 at 2.97 Å, opposed); Cu2–Cu2 −15.2 (1 at 3.09 Å, opposed); Cu1–Cu2 +1.0 (1 at 4.62 Å, parallel).", "All of one atom's couplings add up to: Cu1 +5.45, Cu2 +16.2 meV. In such a sum each counts as positive where it favours this order. In the model, parallel spins lie 9.8 meV per spin above this order, with the structure held.", "In the model this order is stable against every small turn, so no spiral, canting or other order lies lower.", "In a classical Monte Carlo (UppASD) it is disordered even at a twenty-fifth of the 59 K of mean field, so no ordering temperature or magnons are given. Its couplings of over a twentieth of the strongest join the spins only into chains. The Curie–Weiss temperature is −34 K.", "The remaining notes are on the crystal's structure and ground state.", "The crystal lies 6 meV per atom above another structure of this formula, a measured one (COD 9009357) in space group C2/c.", "Without a U, the gap in r²SCAN of a compound with moments on an open d shell can be several times too narrow."]}, "run_times": {"this_property": ["r²SCAN single point, 26 runs (spin-polarised): from 20 s (22 atoms, 40 k-points) to 89 s (44 atoms, 24 k-points) on 16 vCPUs, summing to 23 min.", "UppASD, classical Heisenberg Monte Carlo temperature scan with the model's ground state and spin waves (4 spins and 4 couplings per cell, supercells of some thousands of spins): 5 s on 16 vCPUs (AMD EPYC).", "Together these used 6.2 vCPU-hours."]}}